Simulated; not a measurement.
{"formula": "Pt3Bi2Sb2", "space_group": "P2_1/c", "property": "band gap", "method": {"name": "HSE06, without phonons or spin–orbit coupling, but for the values that name the coupling", "program": "dft", "known_error": "In our tests HSE06 closed several narrow gaps, of up to 0.3 eV, and an optical one of 0.75 eV. A zero can also be false where the real crystal has a lower symmetry."}, "structure": {"cell": {"a": 6.821, "b": 7.253, "c": 7.078, "beta": 106.95}, "sites": [["Pt", "2a", 0, 0, 0], ["Pt", "4e", 0.2774, 0.0309, 0.7437], ["Bi", "4e", 0.1385, 0.6594, 0.8828], ["Sb", "4e", 0.3714, 0.1539, 0.1192]], "relaxed_in": "r²SCAN", "starting_structure": "a calculated one from the Alexandria database"}, "values": {"band_gap_eV": 0.0, "band_gap_with_spin_orbit_eV": 0.0}, "ground_state": {"method": "r²SCAN", "program": "dft", "energy_above_hull_meV_per_atom": 61, "band_gap_eV": 0.0, "band_gap_with_spin_orbit_eV": 0.0, "magnetic_order": "none"}, "notes_on_the_results": {"notes": ["When HSE06 is made self-consistent with spin–orbit coupling, there is still no gap."]}, "run_times": {"this_property": ["HSE06 single point with band energies (14 atoms, 40 k-points, bands at 12 k-points): 82 s on 16 vCPUs (Intel Xeon).", "r²SCAN+SOC single point with band energies (14 atoms, 90 k-points, with a search for the band edges over many further k-points): 31 s on 16 vCPUs (AMD EPYC).", "HSE06+SOC single point with band energies (14 atoms, 40 k-points, bands at 4 k-points): 9.5 min on 16 vCPUs (Intel Xeon).", "Together these used 3.0 vCPU-hours."]}}